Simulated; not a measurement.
{"formula": "Ti3MnRh2Ga3", "space_group": "P-62m", "property": "orbital make-up of the electronic states", "method": {"name": "r²SCAN, with Löwdin's projections of the states", "program": "our DFT code", "known_error": "In our tests on 61 crystals, our DFT code and VASP agreed within 0.05 eV on a centre and 1 point on a share nine times in ten, but another choice of orbitals often changes a share by 10 to 60% of itself, and typically moves a centre by 0.1 eV, or by 0.3 for an early metal's d and 0.7 for a metal's p."}, "notes": ["Our DFT code projects the states on free atoms' orbitals, made orthogonal by Löwdin's method, and our own script averages over energy, so counts and shares are approximate.", "A shell's centre is the mean energy of the middle 80% of its filled states, over all its element's atoms, and its marks are the means around their 10% and 90% points. Its count includes its share of the bonds, so a formally empty shell has one too.", "Energies are from the Fermi level, and states are counted down to −12 eV, or −17 for Ti 3d, Ga 4s and Ga 4p. A shell may have gaps between its marks, so its centre is a mean and needn't be a level. Weight in a distant band can pull a mark far out, and the centre too.", "Densities of states are of both spins, and are converged to about 5%, except beside narrow peaks and in dips. Those at the Fermi level are averaged over about 0.1 eV, so beside a steep edge they take in its tail.", "The rest of the states lies in shells that aren't named, such as most elements' outer s, or in no orbital, as between the atoms. Most metals' empty p shells aren't projected on, so their neighbours' counts and shares take in part of that weight."], "values": {"filled_shells": {"Ti 3d": {"electrons_per_atom": 2.9, "centre_eV": -2.12, "lower_mark_eV": -4.7, "upper_mark_eV": -0.6}, "Mn 3d": {"electrons_per_atom": 6.0, "centre_eV": -1.76, "lower_mark_eV": -3.1, "upper_mark_eV": -1.0}, "Rh 4d": {"electrons_per_atom": 8.3, "centre_eV": -3.05, "lower_mark_eV": -4.8, "upper_mark_eV": -1.5}, "Ga 4s": {"electrons_per_atom": 1.1, "centre_eV": -7.4, "lower_mark_eV": -9.1, "upper_mark_eV": -3.4}, "Ga 4p": {"electrons_per_atom": 2.4, "centre_eV": -3.41, "lower_mark_eV": -6.6, "upper_mark_eV": -0.8}}, "states_at_the_fermi_level_per_eV_per_atom": 0.49, "mean_states_per_eV_per_atom_in_ranges_from_the_fermi_level": {"−1.5 to 0 eV": 0.71, "−0.3 to 0 eV": 0.38, "0 to 0.3 eV": 0.37, "0 to 1.5 eV": 0.7}, "shares_at_the_fermi_level_percent": {"Ti 3d": 42, "Rh 4d": 23, "Ga 4p": 21, "Mn 3d": 9, "Ga 4s": 1, "the rest": 5}, "states_at_the_fermi_level_per_eV_per_atom_of_its_element": {"Ti 3d": 0.63, "Mn 3d": 0.39, "Rh 4d": 0.5, "Ga 4s": 0.014, "Ga 4p": 0.3}}, "structure": {"cell": {"a": 7.11, "c": 2.959}, "sites": [["Ti", "3f", 0.2718, 0, 0], ["Mn", "1b", 0, 0, 0.5], ["Rh", "2c", "1/3", "2/3", 0], ["Ga", "3g", 0.627, 0, 0.5]], "relaxed_in": "r²SCAN", "starting_structure": "a calculated one from the Alexandria database"}, "ground_state": {"method": "r²SCAN", "program": "our DFT code", "energy_above_hull_meV_per_atom": 69, "magnetic_order": "none"}, "notes_on_the_results": {"notes": ["Within 1.5 eV of the Fermi level the density of states, per eV and atom and averaged over about 0.1 eV, is highest (1.52) at −1.30 eV. It stays above half of that from −2.63 to −0.98 eV, which reaches beyond those 1.5 eV. Within 1.5 eV of the Fermi level it is lowest (0.27) at +0.35 eV."]}, "run_times": {"this_property": ["Our DFT code, r²SCAN single point with density of states (9 atoms, 432 k-points, 2,662-point k-mesh for the density of states): 27 s on 16 vCPUs (AMD EPYC)."]}}